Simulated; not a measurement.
{"formula": "Ba2Pt", "space_group": "Fm-3m", "property": "plasma frequency and Fermi velocity", "method": {"name": "r²SCAN", "program": "The DFT code and BoltzTraP2 26.3.1", "known_error": "In our tests on 28 metals, its plasma frequencies missed the measured ones by 13% in the median and were mostly too high, most of all in the magnets Fe and FeSn, at 1.7 and 2.6 times the measured."}, "notes": ["BoltzTraP2 interpolated the bands from 165 irreducible k-points. The sums over the Fermi surface are at 300 K, without spin–orbit coupling. The plasma frequency is Drude's, unscreened. All electrons are taken to have one mean free path λ, which isn't calculated. Correlations that make electrons heavier are left out."], "structure": {"cell": {"a": 7.66}, "sites": [["Ba", "8c", 0.25, 0.25, 0.25], ["Pt", "4a", 0, 0, 0]], "relaxed_in": "r²SCAN", "starting_structure": "a calculated one from the Alexandria database"}, "values": {"plasma_frequency_eV": 3.48, "rms_fermi_velocity_1e5_m_per_s": 5.56, "resistivity_times_mean_free_path_1e-16_ohm_m2": 23.0}, "ground_state": {"method": "r²SCAN", "program": "dft", "energy_above_hull_meV_per_atom": 36, "magnetic_order": "none"}, "notes_on_the_results": {"notes": ["On their own k-mesh, these sums have 0.56 states per eV and atom at the Fermi level.", "The remaining notes are on the crystal's structure and ground state.", "The crystal lies 36 meV per atom above another structure of this formula, one from Alexandria in space group R-3m."]}, "run_times": {"this_property": ["r²SCAN single point with band energies, 5 runs (3 atoms, 432 k-points): from 5 s (bands at 35 k-points) to 20 s (bands at 320 k-points) on 4 vCPUs (AMD EPYC), summing to 48 s.", "BoltzTraP2, band interpolation and Boltzmann transport, 3 runs (3 atoms, 3 bands): from 5 s (72 irreducible k-points) to 6 s (35 irreducible k-points) on 4 vCPUs (AMD EPYC), summing to 16 s.", "Together these used 4.3 vCPU-minutes."]}}